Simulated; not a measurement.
{"formula": "La4InGe", "space_group": "C2/c", "property": "orbital make-up of the electronic states", "method": {"name": "r²SCAN, with Löwdin's projections of the states", "program": "our DFT code", "known_error": "In our tests on 61 crystals, our DFT code and VASP agreed within 0.05 eV on a centre and 1 point on a share nine times in ten, but another choice of orbitals often changes a share by 10 to 60% of itself, and typically moves a centre by 0.1 eV, or by 0.3 for an early metal's d and 0.7 for a metal's p."}, "notes": ["Our DFT code projects the states on free atoms' orbitals, made orthogonal by Löwdin's method, and our own script averages over energy, so counts and shares are approximate.", "A shell's centre is the mean energy of the middle 80% of its filled states, over all its element's atoms, and its marks are the means around their 10% and 90% points. Its count includes its share of the bonds, so a formally empty shell has one too.", "Energies are from the Fermi level, and states are counted down to −12 eV, or −17 for La 5d, In 5s, In 5p, Ge 4s and Ge 4p. A shell may have gaps between its marks, so its centre is a mean and needn't be a level. Weight in a distant band can pull a mark far out, and the centre too.", "Densities of states are of both spins, and are converged to about 5%, except beside narrow peaks and in dips. Those at the Fermi level are averaged over about 0.1 eV, so beside a steep edge they take in its tail.", "The rest of the states lies in shells that aren't named, such as most elements' outer s, or in no orbital, as between the atoms. Most metals' empty p shells aren't projected on, so their neighbours' counts and shares take in part of that weight.", "The d shell of La is wide enough to take in part of the neighbours' states, so its weight in the filled states and at the Fermi level can be too high.", "The f shell of La is empty in the free atom, so its count is mixed in from other states, and its weight in the filled states and at the Fermi level depends much on the projection.", "These states are calculated without spin–orbit coupling, which would split In 5p.", "The remaining notes are on the crystal's structure and ground state.", "r²SCAN can give a metal moments that are too large, or that the real one lacks, and can choose the wrong order."], "caution": "The crystal's structure or ground state is in some doubt; see the notes after the results.", "values": {"filled_shells": {"La 5d": {"electrons_per_atom": 2.1, "centre_eV": -1.28, "lower_mark_eV": -4.3, "upper_mark_eV": -0.2}, "La 4f": {"electrons_per_atom": 0.1, "centre_eV": -0.95, "lower_mark_eV": -3.0, "upper_mark_eV": -0.2}, "In 5s": {"electrons_per_atom": 1.2, "centre_eV": -5.22, "lower_mark_eV": -5.5, "upper_mark_eV": -4.3}, "In 5p": {"electrons_per_atom": 2.2, "centre_eV": -1.14, "lower_mark_eV": -2.2, "upper_mark_eV": -0.4}, "Ge 4s": {"electrons_per_atom": 1.4, "centre_eV": -8.05, "lower_mark_eV": -8.7, "upper_mark_eV": -6.6}, "Ge 4p": {"electrons_per_atom": 2.8, "centre_eV": -1.98, "lower_mark_eV": -3.0, "upper_mark_eV": -0.8}}, "states_at_the_fermi_level_per_eV_per_atom": 0.8, "mean_states_per_eV_per_atom_in_ranges_from_the_fermi_level": {"−1.5 to 0 eV": 0.99, "−0.3 to 0 eV": 0.87, "0 to 0.3 eV": 0.86, "0 to 1.5 eV": 1.28}, "shares_at_the_fermi_level_percent": {"La 5d": 72, "In 5p": 8, "La 4f": 7, "Ge 4p": 5, "the rest": 8}, "states_at_the_fermi_level_per_eV_per_atom_of_its_element": {"La 5d": 0.87, "La 4f": 0.084, "In 5s": 0.02, "In 5p": 0.37, "Ge 4s": 0.02, "Ge 4p": 0.23}}, "structure": {"cell": {"a": 9.128, "b": 13.91, "c": 6.552, "beta": 109.2}, "sites": [["La", "8f", 0.1094, 0.1826, 0.0605], ["La", "8f", 0.2069, 0.4193, 0.3829], ["In", "4e", 0, 0.6197, 0.25], ["Ge", "4e", 0, 0.9972, 0.25]], "relaxed_in": "r²SCAN", "starting_structure": "a calculated one from the Alexandria database"}, "ground_state": {"method": "r²SCAN", "program": "our DFT code", "energy_above_hull_meV_per_atom": 79, "magnetic_order": "antiferromagnetic", "kind_of_order_is_decided_in_this_method": false}, "notes_on_the_results": {"notes": ["Within 1.5 eV of the Fermi level the density of states, per eV and atom and averaged over about 0.1 eV, is highest (2.20) at the upper end of that range. Within 1.5 eV of the Fermi level it is lowest (0.76) at the lower end of that range.", "The remaining notes are on the crystal's structure and ground state.", "The magnetic order is undecided, since the lowest states are too close to rank with confidence."]}, "run_times": {"this_property": ["Our DFT code, r²SCAN single point with density of states, 2 runs (24 atoms, 72 k-points, 440-point k-mesh for the density of states, spin-polarised): 4.2 to 11 min each on 16 vCPUs."]}}